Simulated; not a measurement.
{"formula": "Rh7B3", "space_group": "P6_3mc", "property": "optical response and colour of a metal", "method": {"name": "r²SCAN", "program": "dft", "known_error": "In our tests on 21 metals, its reflectance near 633 nm missed the measured one by 4 percentage points in the median, but by 19 to 28 in copper, TiN and AuAl₂, and in an earlier test by 38 in VN."}, "notes": ["The spectrum is that of independent particles, without local fields or spin–orbit coupling. The free electrons' damping isn't calculated, but taken as 0.1 eV. The transitions between bands are smeared by 0.1 eV, and their lifetimes, which would smooth peaks and dips, are left out.", "A reflectance is a flat surface's at normal incidence, and the colour is that of its mirror reflection in daylight. They and ε are means over polarisations. The film is free-standing and has that mean ε, and the sunlight is AM1.5G. The sphere is far smaller than the wavelength, and a value for a range is a mean over photon energy.", "The lowest plasmon is taken as the first energy at which ε₁ rises through zero with an ε₂ under 2, or under 5 if that zero is sharp. The strongest peak of energy loss can lie far higher. Over 8 eV ε₁ often grazes zero, so the plasmon can be many eV wide, and another zero could have counted. Its energy hasn't been tested against measurement."], "structure": {"cell": {"a": 7.451, "c": 4.821}, "sites": [["Rh", "2b", "1/3", "2/3", 0], ["Rh", "6c", 0.1228, 0.8772, 0.1496], ["Rh", "6c", 0.4561, 0.5439, 0.5076], ["B", "6c", 0.189, 0.811, 0.7567]], "relaxed_in": "r²SCAN", "starting_structure": "a calculated one from the Materials Project"}, "values": {"unscreened_plasma_energy_of_free_electrons_eV": 2.5, "polarisation_of_plasmon_and_onset": "none, as they are those of the mean ε", "lowest_plasmon_eV": 23.56, "interband_onset_eV": null, "reflectance_percent": {"450 nm": 56, "550 nm": 63, "633 nm": 67, "650 nm": 67}, "permittivity_at_633_nm": {"ε1": -11, "ε2": 23}, "interband_ε2": {"0.5 eV": 162, "0.75 eV": 92, "1 eV": 57, "1.25 eV": 44, "1.5 eV": 35, "2 eV": 22, "3 eV": 13, "5 eV": 8.0}, "plasmonic_quality_−ε1/ε2_at_633_nm": 0.5, "colour_CIELAB": {"L*": 83, "a*": 0, "b*": 6, "C*": 6}, "sunlight_absorbed_by_an_opaque_piece_percent": 32, "daylight_through_a_10_nm_film_percent": 21, "width_of_hyperbolic_range_eV": 0.0, "absorption_of_a_small_sphere_in_water_um2_per_um3": {"400 to 700 nm": 15, "700 to 1350 nm": 3.3}, "mean_interband_ε2_from_800_to_2500_nm": 70}, "ground_state": {"method": "r²SCAN", "program": "dft", "energy_above_hull_meV_per_atom": 19, "magnetic_order": "none"}, "notes_on_the_results": {"notes": ["The DFT code found the electrons' ground state again for the spectrum, with its own PAW datasets, at the structure that an earlier build had relaxed. The spectrum's ε₁ includes, at each photon energy, the part from the empty bands above those that are summed, and from the atoms' cores where their datasets allow that.", "The free electrons' plasma energy is 2.50 eV (2.5 across c and 2.6 along c). The mean ε₁ first rises through zero at 10.48 eV, but with an ε₂ of 2.8 that is too damped to count as a plasmon. With such a loss a zero counts only if its width is under a fifth of its energy, and this one's width is 2.78 eV. The lowest zero that is sharp, or has little loss, is the plasmon at 23.56 eV.", "The mean ε₂ of the transitions between bands is already over 1 at 0.3 eV, the lowest energy that is looked at, so no onset is given. A clear window, in which it stays under 1 just above the plasmon, is looked for only where the plasmon lies under 5 eV.", "At 633 nm, depending on the polarisation, it reflects 67% across c and 65% along c, a contrast of 2 points.", "The absorption of a small sphere of it in water has no strong, clear peak between 0.5 and 5 eV, but rises to 58 μm² per μm³ by 5 eV. The sphere's plasmon needs ε₁ near −3.5 and a small ε₂.", "From 4.83 eV to 5.34 eV, ε₁ is negative for one polarisation and positive for another, and that is the widest of several such stretches. But to count as hyperbolic it has to be larger in size than ε₂ in both, and no such range is 0.05 eV wide. Within that stretch it comes nearest at 5.04 eV, where ε is −0.68 + 8.2i across c and 0.50 + 8.0i along c.", "ε₁ only grazes zero at the plasmon of 23.56 eV, so a small change in ε₁ would remove that crossing. At energies just above the plasmon it stays under 0.01, and it turns negative again at 23.72 eV. Its widest positive stretch after that is from 23.90 eV to the spectrum's end, at 24.00 eV."]}, "run_times": {"this_property": ["r²SCAN single point with independent-particle optics (20 atoms, 324 k-points, 148 empty bands, k·p interpolation between the k-points): 2.8 min on 16 vCPUs (Intel Xeon)."]}}